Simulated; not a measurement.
{"step": "Ir(C2H4)2(Cp)* + H* → Ir(C2H4)2* + CpH*", "abbreviations": {"CpH": "cyclopentadiene, C5H6", "Cp": "cyclopentadienyl, C5H5"}, "face": "Ir(100)", "about": "Part of a network of reactions for the thermal atomic layer deposition of Ir on itself. The slab was cut from the crystal at rev-vdW-DF2's lattice (a = 3.859 Å), and is 7.7 Å thick, with its lowest 60% of atoms held. In rev-vdW-DF2 its surface energy is 22% above that of the lowest face that was tried, (111). In rev-vdW-DF2's tests of this slab with Cl, CO and an adatom, a finer k-mesh than the energies' moved an energy of adsorption by up to 0.009 eV (0.5%), a wider cell (where the site was the same) by 0.02 eV (0.9%), and more held layers by 0.06 eV (3.3%), where the percentages are of those energies' mean size. This face is as it was cut. A real clean Ir(100) takes on a denser, nearly hexagonal top layer, which many adsorbates undo, and which wasn't calculated.", "method": "Plane-wave PAW DFT in our DFT code. rev-vdW-DF2 made the structures and vibrations, from starts that learned potentials proposed, and r²SCAN+rVV10, optB88-vdW and RPBE are single points on those structures. optB88-vdW is close kin to rev-vdW-DF2, so their agreement shows little, and RPBE has no dispersion, so it binds large fragments too weakly. A star marks what is adsorbed. Each fragment is alone in its cell on a clean face, where a film that grows is crowded and rough. Energies are electronic, with no zero-point energy unless they say so. The slab is Ir125, with its lowest 75 atoms held, in a cell of 1.86 nm² by 27.5 Å, with a dipole correction. Its k-mesh is 2×2 shifted for structures and 3×3 shifted for energies, which are extrapolated from a Gaussian smearing of 0.2 eV. Each energy had a search for lower electronic states. rev-vdW-DF2's also tested for a magnet, and the other methods have spin only where it found one. Wavenumbers are with the slab held still, so by the reduced mass the stretch of a bond to one of its atoms is too low, by up to about half where that atom is much the lighter. Reactants and products are each at their lowest found, and apart, from runs that aren't among those timed here. For a metal complex that any cycle doses, a whole silane, H2, O2, O3 and N2O, that is only among the forms in which it lands from the gas. Atoms count as bonded within 1.22 times the sum of their covalent radii plus 0.1 Å, and hollows of different stacking aren't told apart.", "search": "The learned potential PET-MAD began 64 scans, and refined the lowest. Another learned potential climbed from 32 copies of the lowest tops. DFT tried 4 of the lowest paths, and a lower one may exist. Moves between sites and conformers are taken to be faster than the step. One calculator jumped between all these structures, which is the likely cause of any warning on its trajectory's energy.", "known_errors": ["Against 15 barriers of small molecules on Ru, Rh, Ir and NiAl, derived from measurements (three are those of functionals that match molecular beams, one of them RPBE), the mean absolute error was 0.41 eV (46% of the mean size) in rev-vdW-DF2, 0.50 (55%) in r²SCAN+rVV10, 0.35 (39%) in optB88-vdW and 0.16 (18%) in RPBE. On average rev-vdW-DF2 put the 7 from the gas 0.56 eV (77%) too low, the 5 splittings on the surface 0.29 eV (31%) too low and the 3 recombinations 0.28 eV (22%) too high. In rev-vdW-DF2, 29 differences between them of over 0.2 eV (0.87 on average) were 58% off, and 86% had the right sign. So rev-vdW-DF2 missed our pass mark (0.2 eV and 25%, with differences under 50% off and 85% right in sign). RPBE met it. Trends between faces are barely tested. No measured case had a halogen, a precursor or a large ligand, or was on Mo or a silicide.", "In all 26 whole reactions that were checked against tabulated enthalpies (of metal halides, carbonyls and RuO₄), all four methods put the way from the gaseous precursor to the film too far uphill, by a mean 1.6 to 1.9 eV a molecule (47% to 57% of the mean size). Their spread doesn't show this error, and how it's shared among the steps is unknown.", "A random 162 steps were searched again on PET-MAD alone, about three times as hard and from another seed. In rev-vdW-DF2 its top was over 0.1 eV lower (about 14% of a typical barrier) in 24, and that much higher in 11. Only 10 of the lower ones were converged saddles that lead to the products, and those were at most 0.5 eV lower.", "As a test of the program alone, VASP made r²SCAN+rVV10 single points on the same structures for 1099 steps of smaller fragments without spin. Its barriers differed from our DFT code's by a mean 0.004 eV (0.6% of their mean size), and by at most 0.03."], "outcome": "On the lowest proposed path DFT couldn't converge this step's saddle, so the barrier is only an estimate, which may be too high or too low. The top is no stationary point: DFT relaxed it with its reacting coordinates held where PET-MAD's path was highest, and with springs on any other bond within the adsorbate that was about to part. Its distances from the slab were held too, as a first relaxation slid away from that point or was otherwise unsound. ", "reaction_energy_eV": {"rev-vdW-DF2": -3.41, "r²SCAN+rVV10": -3.61, "optB88-vdW": -3.39, "RPBE": -2.79, "range": "0.82 eV, 25% of their mean size (0.22 eV without RPBE)", "signs": "agree"}, "in_rev-vdW-DF2": {"apart": {"Ir(C2H4)2(Cp)*": "C to 1 Ir (×5)", "H*": "H to 2 Ir", "Ir(C2H4)2*": "Ir to 4 Ir; C to 1 Ir (×2)", "CpH*": "C to 1 Ir (×4)"}, "at_the_top": {"bonds_to_the_slab_Å": {"C14–Ir(s)": [2.14], "C16–Ir(s)": [2.14], "C18–Ir(s)": [2.36], "C20–Ir(s)": [2.25], "C22–Ir(s)": [2.11], "H24–Ir(s)": [1.79, 1.86]}, "own_bonds_Å": {"Ir1–C2": 2.1, "Ir1–C5": 2.11, "C2–C5": 1.43, "Ir1–C8": 2.09, "Ir1–C11": 2.09, "C8–C11": 1.43, "Ir1–C16": 2.37, "C14–C16": 1.51, "Ir1–C18": 2.33, "C16–C18": 1.49, "C18–C20": 1.47, "C14–C22": 1.51, "C20–C22": 1.5}, "bader_charge_e": -0.04, "bader_charges_e": {"Ir1": 0.53, "C2": -0.07, "C5": -0.08, "C8": -0.07, "C11": -0.07, "C14": -0.17, "C16": -0.2, "C18": -0.22, "C20": -0.14, "C22": -0.11}, "work_function_eV": {"clean": 5.81, "with_it": 4.43}, "d_band_centre_of_the_bonded_atoms_when_clean_eV": -2.03, "largest_move_of_a_slab_atom_Å": 0.11, "wavenumbers_cm-1": "19i 12 33 62 77 89 94 140 141 153 202 262 308 358 413 447 469 496 518 519 549 586 690 698 719 746 761 774 801 804 809 818 846 864 870 880 894 896 914 968 974 994 997 1014 1015 1165 1170 1174 1179 1181 1197 1218 1272 1279 1362 1424 1426 1468 1479 2974 2999 3001 3001 3004 3005 3025 3067 3072 3083 3087 3090 3093", "structure_Å": "Ir1 0.00 0.00 4.23; C2 0.34 1.43 5.74; H3 -0.35 1.34 6.58; H4 0.40 2.44 5.33; C5 1.46 0.54 5.65; H6 1.65 -0.20 6.43; H7 2.36 0.87 5.12; C8 -0.68 -1.30 5.73; H9 -0.27 -1.10 6.72; H10 -0.59 -2.35 5.42; C11 -1.76 -0.50 5.24; H12 -2.49 -0.94 4.55; H13 -2.17 0.32 5.85; C14 1.34 0.53 2.03; H15 2.04 1.14 2.61; C16 -0.13 0.86 2.03; H17 -0.51 1.77 2.52; C18 -0.87 -0.43 2.11; H19 -1.93 -0.52 2.34; C20 0.10 -1.54 2.08; H21 -0.09 -2.52 2.51; C22 1.49 -0.97 2.01; H23 2.27 -1.42 2.63; H24 4.08 -0.31 1.15; Ir(s) 1.77 1.10 0.01; Ir(s) -0.95 1.14 0.07; Ir(s) -0.95 -1.66 0.10; Ir(s) 1.80 -1.61 0.02; Ir(s) 4.51 -1.63 0.02; Ir(s) 4.51 1.11 0.03"}}, "notes": ["Ir(C2H4)2(Cp)* is taken as it lands from the gas, with no full bond from its Ir to the slab. A form with one may be much lower, and may be the one in which it lands on another face.", "Whatever has over nine atoms other than H is in a wider cell than the rest. Each energy is taken against its own cell's clean slab."], "doubts": ["Some of these results are doubtful; see the notes after them."], "notes_on_the_results": {"doubts": ["Ir(C2H4)2* is 0.21 eV higher in rev-vdW-DF2 in the lowest pose found with no bond past the usual limit."]}, "run_times": ["a search for a fragment's poses with the learned potential PET-MAD (148 atoms): 1,253 s on 16 vCPUs (AMD EPYC).", "a search for a step's saddles with the learned potential PET-MAD (149 atoms): 8,608 s on 16 vCPUs (AMD EPYC).", "rev-vdW-DF2 search for a saddle and its ends in our DFT code, with the learned potential PET-MAD choosing the steps (149 atoms): 9,131 s on 16 vCPUs (AMD EPYC).", "rev-vdW-DF2 relaxation of a slab in our DFT code (125 atoms): 186 s on 16 vCPUs (Intel Xeon).", "a run of our DFT code that needed more memory, 2 runs (125 to 149 atoms): 365 to 415 s each on 16 vCPUs (Intel Xeon).", "rev-vdW-DF2 single point on a slab in our DFT code, with a search for lower electronic states, 2 runs (125 to 149 atoms): 463 to 1,316 s each on 32 vCPUs (AMD EPYC, Intel Xeon).", "r²SCAN+rVV10 single point on a slab in our DFT code, with a search for lower electronic states, 2 runs (125 to 149 atoms): 498 to 524 s each on 16 vCPUs (AMD EPYC).", "optB88-vdW single point on a slab in our DFT code, with a search for lower electronic states, 2 runs (125 to 149 atoms): 178 to 288 s each on 16 vCPUs (AMD EPYC).", "RPBE single point on a slab in our DFT code, with a search for lower electronic states, 2 runs (125 to 149 atoms): 160 to 165 s each on 16 vCPUs (AMD EPYC).", "rev-vdW-DF2 single point on a slab in our DFT code, with a search for lower electronic states (125 atoms): 92 s on 16 vCPUs (AMD EPYC).", "searches for saddles and their ends with a learned potential, and not DFT (149 atoms): 32 s on one shared H100.", "rev-vdW-DF2 relaxation of a held top in our DFT code, with the learned potential PET-MAD choosing the steps (149 atoms): 244 s on 16 vCPUs (AMD EPYC).", "rev-vdW-DF2 force constants of an adsorbate by finite differences in our DFT code, 4 runs (149 atoms): 1,842 to 4,908 s each on 16 vCPUs (AMD EPYC, Intel Xeon)."]}